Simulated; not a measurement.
{"molecule": "P(NH2)(NHtBu)2", "what": "The cross section and rate for the ionisation of aminobis(tert-butylamino)phosphine by electrons, with its polarisability, in the gas", "formula": "C8H22N3P", "ligands": {"NH2": "amido", "NHtBu": "tert-butylamido"}, "about": "Each species is calculated as one molecule in vacuum, in its lowest form found. Molecules are chosen to fill series, and some have never been made.", "series": ["The ions of M(NH2)(NHtBu)2, in the gas", "The ions of P(NH2)X2, in the gas"], "method": {"structure": "The lowest form found of the neutral, a singlet, from starts that the learned potential OrbMol-v2 proposed. It was relaxed in ωB97X-D3(BJ), in PySCF.", "cross_section": "The binary-encounter-Bethe (BEB) model of Kim and Rudd (Phys. Rev. A 50, 3954), a formula with no fitted constant, on the binding and kinetic energies of Hartree–Fock orbitals from PySCF 2.15.1. Those are in def2-TZVP. The level with the largest share (96%) of the orbital that ωB97X-D3(BJ)'s ion lacks is moved to ωB97M-V's vertical ionisation energy, as is any that lies above that, and the others keep Hartree–Fock's energies, which are often too deep. The rates depend strongly on those levels, so they're rougher than the peak. It's the total over all the ions that a collision gives, but leaves out excitation followed by autoionisation. Orbitals of like energies are listed together. Atoms beyond Ne have that basis uncontracted, and SBKJC core potentials, after Huo and Kim (Chem. Phys. Lett. 319, 576). Ionisation from those cores is left out.", "on_G₀W₀'s_levels": "The same sum, on ωB97X-D3(BJ)'s orbitals in that basis, with their binding energies from PySCF's G₀W₀ (density-fitted, by analytic continuation), and with no level moved. Each estimates a band of the photoelectron spectrum, without spin–orbit coupling, though beyond about 20 eV a real band often breaks up into satellites. Levels that DFT puts deeper than 40 eV only keep DFT's energies, and are marked so. A level's make-up is Löwdin's, in the free atoms' orbitals.", "dipole_and_polarisability": "ωB97M-V without its VV10 term, in PySCF, with all electrons in x2c-TZVPPall and diffuse functions. The polarisability is the electronic part alone, from the dipole in small static fields."}, "checks_against_measurements": ["On 13 measured peak cross sections of main-group molecules (etchants, CO2 and halides of Si, Ga, Ge and Sn), BEB on Hartree–Fock's levels is off by a mean of 1.54 Å² (20.6%), and it misses the limits that were set beforehand (20% in values, 50% in their differences, and 85% of those with the right sign). Its mean signed error is -9.8%, and its largest is 3.71 Å². Its differences between related molecules are 38% off, and 10 of the 11 that are clearly not zero have the right sign. On those 13, BEB on G₀W₀'s levels is off by 22.7%, and misses the limits too. On 7 more (alcohols, oxides of nitrogen and C2H2), which are too few to judge, the two are off by 12.5% and 20.6%, or 16.1% and 19.5% with a rough value for SiMe4.", "The rates, and the cross sections away from the peak, aren't checked.", "On 240 measured photoelectron bands up to 20 eV, of 50 small closed-shell molecules with no metal (matched in order), G₀W₀ is off by a mean of 0.24 eV (1.6%) and at most 1.0 eV, which passes the limit of 3% that was set beforehand. On 58 measured first bands of closed shells, many with heavy atoms, G₀W₀ is off by a mean of 0.15 eV (1.3%) and at most 0.5 eV, which passes the limit of 3% that was set beforehand. Radicals' aren't checked.", "On 16 measured polarisabilities (of hydrides, halides, three metallocenes and OsO4), ωB97M-V is off by a mean of 0.31 Å³ (3.6%), which passes the limit of 6% that was set beforehand, as do its trends. It had no case like this one, so this counts as unchecked."], "vertical_ionisation_energy_eV": {"ωB97M-V": 7.89, "PBE0-D3(BJ)": 7.63, "r²SCAN-D4": 7.47, "B2GP-PLYP-D3(BJ)": 7.81}, "Hartree–Fock_orbitals_[binding_eV,kinetic_eV,electrons]": [[8.6, 29.5, 2, "moved to the ionisation energy"], [9.8, 46.8, 2], [10.6, 43.2, 2], [12.3, 37.0, 4], [12.9, 34.3, 6], [13.5, 36.5, 2], [13.8, 28.7, 4], [13.8, 34.2, 2], [14.3, 29.1, 4], [14.8, 27.2, 4], [15.6, 28.7, 4], [16.2, 27.9, 4], [16.7, 29.1, 4], [17.5, 31.3, 4], [17.9, 32.6, 2], [19.8, 32.7, 2], [20.4, 37.5, 2], [21.8, 32.3, 2], [25.3, 34.6, 8], [28.1, 40.4, 4], [30.9, 46.3, 2], [32.1, 44.2, 2], [33.1, 40.7, 2], [305.4, 435.9, 16], [422.6, 601.8, 6]], "BEB_cross_section_Å²": {"8 eV": 0.0259, "10 eV": 0.546, "12 eV": 1.36, "15 eV": 3.74, "20 eV": 10.3, "30 eV": 20.4, "50 eV": 29.1, "70 eV": 31.1, "100 eV": 30.4, "200 eV": 24.2, "500 eV": 14.2, "1000 eV": 8.59}, "its_peak": {"eV": 76, "Å²": 31.2}, "BEB_rate_coefficient_for_Maxwellian_electrons_m³_per_s": {"kT = 2 eV": {"value": 8.6e-16, "with_the_methods'_highest_and_lowest_ionisation_energies": [8.6e-16, 1e-15]}, "kT = 3 eV": {"value": 6.1e-15, "with_the_methods'_highest_and_lowest_ionisation_energies": [6.1e-15, 6.7e-15]}, "kT = 5 eV": {"value": 3.8e-14, "with_the_methods'_highest_and_lowest_ionisation_energies": [3.8e-14, 4e-14]}, "kT = 10 eV": {"value": 2e-13, "with_the_methods'_highest_and_lowest_ionisation_energies": [2e-13, 2.1e-13]}}, "on_G₀W₀'s_levels": {"G₀W₀_levels_[binding_eV,kinetic_eV,electrons,make-up]": [[8.1, 32.5, 2, "37% P 3p, 34% N 2p"], [8.6, 48.1, 2, "77% N 2p"], [9.4, 44.1, 2, "75% N 2p"], [11.1, 38.2, 2, "50% N 2p, 20% C 2p"], [11.6, 36.5, 2, "70% C 2p, 20% H 1s"], [12.0, 34.5, 6, "61% C 2p, 23% H 1s"], [12.5, 37.5, 2, "44% C 2p, 26% N 2p"], [12.9, 34.3, 2, "45% C 2p, 28% H 1s"], [13.0, 29.9, 4, "55% C 2p, 40% H 1s"], [13.4, 30.0, 4, "52% C 2p, 36% H 1s"], [13.8, 27.7, 4, "57% C 2p, 34% H 1s"], [14.5, 29.5, 4, "46% C 2p, 27% H 1s"], [15.0, 28.5, 4, "59% C 2p, 24% H 1s"], [15.3, 28.3, 2, "57% C 2p, 23% H 1s"], [15.5, 31.4, 2, "40% C 2p, 27% N 2p"], [16.1, 31.6, 4, "42% C 2p, 28% N 2p"], [16.5, 32.9, 2, "50% N 2p, 23% H 1s"], [17.9, 33.8, 2, "35% N 2p, 25% H 1s"], [18.3, 38.4, 2, "25% H 1s, 24% C 2p"], [19.4, 32.9, 2, "38% N 2p"], [22.3, 35.3, 8, "46% C 2s, 32% H 1s"], [24.2, 41.6, 4, "36% C 2s, 20% H 1s"], [26.6, 46.3, 2, "48% N 2s, 22% H 1s"], [27.3, 44.5, 2, "36% N 2s, 32% C 2s"], [28.1, 40.4, 2, "44% N 2s"], [279.5, 435.5, 16, "99% C 1s", "DFT's"], [391.4, 601.3, 6, "100% N 1s", "DFT's"]], "BEB_cross_section_Å²": {"10 eV": 0.71, "12 eV": 1.81, "15 eV": 5.38, "20 eV": 13.3, "30 eV": 24.7, "50 eV": 33.9, "70 eV": 35.6, "100 eV": 34.5, "200 eV": 27.1, "500 eV": 15.8, "1000 eV": 9.51}, "its_peak": {"eV": 72, "Å²": 35.6}, "BEB_rate_coefficient_for_Maxwellian_electrons_m³_per_s": {"kT = 2 eV": 1.1e-15, "kT = 3 eV": 8e-15, "kT = 5 eV": 4.9e-14, "kT = 10 eV": 2.5e-13}, "agreement": "Its first level, at 8.08 eV, is 2% above ωB97M-V's vertical ionisation energy. Its peak is 14% above that on Hartree–Fock's levels, and its rate at kT = 3 eV is 33% above theirs."}, "in_ωB97M-V": {"dipole_moment_D": 0.85, "mean_polarisability_Å³": 22.7}, "atoms_in_ωB97X-D3(BJ)_Å": "P 0.000 0.000 0.000; N -0.656 -1.541 0.476; H -1.043 -2.037 -0.320; H -1.396 -1.416 1.159; C 1.340 1.157 -2.566; C 2.119 0.074 -1.813; C 2.734 -0.906 -2.821; C 3.233 0.721 -0.972; N 1.198 -0.702 -0.964; H 0.934 1.915 -1.880; H 0.497 0.713 -3.118; H 2.004 1.664 -3.283; H 1.949 -1.360 -3.443; H 3.270 -1.716 -2.299; H 3.455 -0.393 -3.477; H 3.939 1.276 -1.611; H 3.800 -0.049 -0.424; H 2.806 1.411 -0.231; H 1.656 -1.493 -0.521; C 0.368 2.829 1.488; C 0.277 1.535 2.306; C -1.167 1.323 2.791; C 1.221 1.624 3.510; N 0.730 0.402 1.478; H -0.285 2.783 0.604; H 0.061 3.692 2.100; H 1.401 2.992 1.145; H -1.247 0.386 3.368; H -1.855 1.262 1.932; H -1.503 2.151 3.436; H 2.259 1.770 3.174; H 0.942 2.465 4.164; H 1.179 0.700 4.110; H 1.046 -0.391 2.026", "run_times": ["ωB97X-D3(BJ) relaxations of a neutral species, with its vibrations, and its single points in four functionals and with spin–orbit coupling, and its ions at that structure, its Hartree–Fock orbitals and its dipole in small fields, in PySCF (34 atoms): 1,655 s on 16 vCPUs (AMD EPYC).", "ωB97X-D3(BJ) single points of a neutral and its cation, with the neutral's Hartree–Fock orbitals and G0W0 levels, in PySCF (34 atoms): 996 s on 16 vCPUs (Intel Xeon)."]}